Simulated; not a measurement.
{"formula": "La2CoNi3Sb4", "space_group": "P-4m2", "property": "plasma frequency and Fermi velocity", "method": {"name": "r²SCAN", "program": "The DFT code and BoltzTraP2 26.3.1", "known_error": "In our tests on 28 metals, its plasma frequencies missed the measured ones by 13% in the median and were mostly too high, most of all in the magnets Fe and FeSn, at 1.7 and 2.6 times the measured."}, "notes": ["BoltzTraP2 interpolated the bands from 891 irreducible k-points. The sums over the Fermi surface are at 300 K, without spin–orbit coupling. The plasma frequency is Drude's, unscreened. All electrons are taken to have one mean free path λ, which isn't calculated. Correlations that make electrons heavier are left out.", "These are the figures of the magnetic order that is given, and can change much with that order.", "The remaining notes are on the crystal's structure and ground state.", "r²SCAN puts the magnetic metals Cr, Fe and Co too low in energy beside many of their compounds, so one that has been made can seem unstable, most of all where that element is among its competing phases.", "r²SCAN can give a metal moments that are too large, or that the real one lacks, and can choose the wrong order."], "caution": "The crystal's structure or ground state is in some doubt; see the notes after the results.", "values": {"plasma_frequency_eV": 2.93, "rms_fermi_velocity_1e5_m_per_s": 4.81, "resistivity_times_mean_free_path_1e-16_ohm_m2": 29.9, "lowest_plasma_frequency_eV": 2.05, "highest_plasma_frequency_eV": 3.29, "resistivity_times_mean_free_path_along_best_axis_1e-16_ohm_m2": 23.9, "resistivity_times_mean_free_path_along_worst_axis_1e-16_ohm_m2": 59.4}, "structure": {"cell": {"a": 4.493, "c": 10.088}, "sites": [["La", "2g", 0, 0.5, 0.24], ["Co", "1a", 0, 0, 0], ["Ni", "1b", 0.5, 0.5, 0], ["Ni", "2g", 0, 0.5, 0.6192], ["Sb", "1c", 0.5, 0.5, 0.5], ["Sb", "1d", 0, 0, 0.5], ["Sb", "2g", 0, 0.5, 0.8702]], "relaxed_in": "r²SCAN", "starting_structure": "a calculated one from the Alexandria database"}, "ground_state": {"method": "r²SCAN", "program": "dft", "energy_above_hull_meV_per_atom": 32, "magnetic_order": "antiferromagnetic", "kind_of_order_is_decided_in_this_method": false}, "notes_on_the_results": {"notes": ["The plasma frequency is 3.29 eV in the ab plane and 2.05 along c, with a root mean square of 2.93. On their own k-mesh, these sums have 0.29 states per eV and atom at the Fermi level.", "The resistivity times λ is 23.9 × 10⁻¹⁶ Ω m² in the ab plane and 59.4 along c, with a harmonic mean of 29.9.", "The remaining notes are on the crystal's structure and ground state.", "The magnetic order is undecided, since the lowest states are too close to rank with confidence."]}, "run_times": {"this_property": ["r²SCAN single point with band energies, 12 runs (20 atoms, 256 k-points, spin-polarised): from 84 s (bands at 40 k-points) to 5.5 min (bands at 320 k-points) on 16 vCPUs (AMD EPYC), summing to 47 min.", "BoltzTraP2, band interpolation and Boltzmann transport, 5 runs (20 atoms, 24 bands): from 4 s (40 irreducible k-points) to 11 s (891 irreducible k-points) on 4 vCPUs (Intel Xeon), summing to 31 s.", "Together these used 13 vCPU-hours."]}}